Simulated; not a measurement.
{"formula": "CuGaTeS", "space_group": "Cc", "property": "point defect", "of": {"defect": "N on Te's site"}, "method": {"name": "HSE06 supercell at one k-point, with the atoms held where r²SCAN left them after a search in PBEsol, and corrected for its size", "program": "VASP 6.6.1, with our DFT code for the band gap and the permittivities, and pydefect 0.10.1 for the correction"}, "notes": ["Charges from +1 to −1 were calculated, in a supercell of 48 atoms whose images lie 10.6 Å apart. There, at one mean-value k-point, away from Γ, VASP relaxed eight defect structures with PBEsol, and then, with r²SCAN, the best at each charge that the defect held. A relaxation stops, often at its first step in the second functional, once it is predicted to gain under 4 meV more in the first or 8 meV in the second, and that gain is counted. One that runs out of steps may have up to 50 meV left. The size correction (after Kumagai and Oba) uses a static permittivity of 11.8 to 12.9 by axis.", "Only the nearest neighbours are listed, so longer bonds may be left out.", "A shallow level's depth isn't the hybrid's own, since the model takes its mass and permittivity from the study in r²SCAN.", "The remaining notes are on the crystal's structure and ground state.", "r²SCAN puts Cu's and Ag's filled d levels too high, so such a compound's gap is typically 0.6 to 1.1 eV too narrow, and can close."], "caution": "Some of these results are doubtful; see the notes after them.", "structure": {"cell": {"a": 8.021, "b": 8.025, "c": 6.854, "beta": 124.91}, "sites": [["Cu", "4a", 0, 0.1517, 0], ["Ga", "4a", 0.0433, 0.3916, 0.4996], ["Te", "4a", 0.1456, 0.1189, 0.7502], ["S", "4a", 0.1524, 0.3752, 0.2495]], "relaxed_in": "r²SCAN", "starting_structure": "a calculated one from the Open Quantum Materials Database"}, "values": {"host_band_gap_eV": 1.62, "stable_charges": [0, -1], "transition_levels": [{"charges": "0/-1", "above_valence_band_eV": 0.04, "below_conduction_band_eV": 1.59, "kind": "shallow acceptor"}]}, "ground_state": {"method": "r²SCAN", "program": "our DFT code", "energy_above_hull_meV_per_atom": 40, "magnetic_order": "none"}, "notes_on_the_results": {"notes": ["VASP then ran HSE06 on two of the defect's structures and on the perfect cell, with the atoms held. Those are the states that were stable in r²SCAN or might become so, and the hybrid hasn't tested any other charge. The valence-band top is the perfect cell's highest level, moved by r²SCAN's step from its k-point to the true top, and the gap of 1.6 eV is HSE06's by our DFT code. These values leave out spin–orbit coupling, which narrows the ground state's gap by 0.03 eV.", "As the Fermi level rises through the gap, the defect's charge goes from 0 to −1. (0/−1) is shallow: no deeper state of its hole was found, and a hydrogen-like model with a calculated band mass of 0.41 free-electron masses binds it by roughly 0.038 eV. No positive state was found to be stable in the gap.", "Counting from the valence-band top, the study from r²SCAN's energies, in the same gap, has (0/−1) shallow, about 0.038 eV from the valence-band top by a hydrogen-like model.", "At a charge of −1, it has 2 Ga at 1.93 Å and 2 Cu at 2.00 Å, where Te had 2 Cu at 2.59 Å and 2 Ga at 2.61 Å, and lies 0.3 Å off the site, and 2 Cu atoms have moved 0.7 to 0.8 Å towards the defect's site.", "At a charge of 0, HSE06 leaves a force of 0.7 eV/Å, net of any in the perfect cell, on an atom of a localised state that misses being stable by 0.08 eV, so that state might gain up to some tenths of an eV by relaxing."], "on_the_method": {"known_error": "Only two deep acceptors' levels were checked, which were 0.06 and 0.13 eV deeper than measured."}}, "run_times": {"this_property": ["Our DFT code, r²SCAN single point (8 atoms, 60 k-points): 13 s on 4 vCPUs (AMD EPYC).", "Our DFT code, HSE06 single point with band energies (8 atoms, 80 k-points, bands at 4 k-points): 2.7 min on 16 vCPUs (AMD EPYC).", "Our DFT code, r²SCAN single point with band energies (8 atoms, 5×5×5 k-mesh, bands at 4 k-points): 18 s on 4 vCPUs (AMD EPYC).", "Our DFT code, r²SCAN DFPT Γ-point phonons, permittivity and Born charges with their ground state (8 atoms, 128 k-points, further k-points of its own for the field's response): 3.0 min on 16 vCPUs (AMD EPYC).", "pydefect, finite-size charge corrections, 8 runs: 2 to 3 s each on 4 vCPUs (AMD EPYC), summing to 20 s.", "Its runs, timed or not, include those on the perfect crystal, and the semilocal search for the defect's structures."]}}